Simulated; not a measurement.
{"formula": "V6O7F5", "space_group": "P1", "property": "electric field gradients and quadrupole couplings", "method": {"name": "r²SCAN+U (U = 1 eV on V)", "program": "dft", "known_error": "In our tests on 74 crystals, none a known magnet or with a U, 83 quadrupole couplings lay typically 10% from the measured ones, but small ones can be far off, and in four salts with nearly degenerate d orbitals Fe's Mössbauer splittings were mostly 1.6 to 3 times too large."}, "notes": ["The gradients are for atoms at rest. Vzz is the tensor's principal value of largest size. A coupling is the size of eQVzz/h, for the isotope's tabulated quadrupole moment Q (Stone, IAEA, INDC(NDS)-0833, 2021). A site's number counts its element's sites in the structure's order.", "The gradients are those of the magnetic state, whose order, uneven filling of the orbitals or slight distortion can give a site a gradient or an asymmetry that the structure's symmetry forbids. Where it makes a site's atoms differ, the largest is given. An NQR line leaves out the hyperfine field of that order, which would split it.", "The remaining notes are on the crystal's structure and ground state.", "In our tests on oxides, the gap in r²SCAN with a U missed measured ones by 0.5 eV on average, and was about as often too wide as too narrow.", "r²SCAN+U can choose the wrong magnetic order, or give one to a crystal that really has none."], "caution": "Some of these results are doubtful; see the notes after them.", "values": {"sites": {"V1": {"Vzz_1e21_V_per_m2": 5.94, "asymmetry": 0.93, "Vzz_axis": "along its bonds to F and O", "isotope": "51V", "quadrupole_coupling_size_MHz": 7.47, "highest_NQR_line_MHz": 1.45}, "V2": {"Vzz_1e21_V_per_m2": 6.9, "asymmetry": 0.3, "Vzz_axis": "at 14° to its shortest bond (to O)", "isotope": "51V", "quadrupole_coupling_size_MHz": 8.68, "highest_NQR_line_MHz": 1.84}, "V3": {"Vzz_1e21_V_per_m2": -4.47, "asymmetry": 0.42, "Vzz_axis": "at 84° to its shortest bond (to O)", "isotope": "51V", "quadrupole_coupling_size_MHz": 5.62, "highest_NQR_line_MHz": 1.18}, "V4": {"Vzz_1e21_V_per_m2": 4.82, "asymmetry": 0.56, "Vzz_axis": "at 19° to its shortest bond (to O)", "isotope": "51V", "quadrupole_coupling_size_MHz": 6.06, "highest_NQR_line_MHz": 1.26}, "V5": {"Vzz_1e21_V_per_m2": 6.64, "asymmetry": 0.17, "Vzz_axis": "at 90° to its shortest bond (to O)", "isotope": "51V", "quadrupole_coupling_size_MHz": 8.35, "highest_NQR_line_MHz": 1.78}, "V6": {"Vzz_1e21_V_per_m2": -3.21, "asymmetry": 0.82, "Vzz_axis": "at 53° to its shortest bond (to O)", "isotope": "51V", "quadrupole_coupling_size_MHz": 4.04, "highest_NQR_line_MHz": 0.802}, "O1": {"Vzz_1e21_V_per_m2": 2.03, "asymmetry": 0.74, "isotope": "17O", "quadrupole_coupling_size_MHz": 1.25, "highest_NQR_line_MHz": 0.346}, "O2": {"Vzz_1e21_V_per_m2": 2.03, "asymmetry": 0.78, "isotope": "17O", "quadrupole_coupling_size_MHz": 1.25, "highest_NQR_line_MHz": 0.344}, "O3": {"Vzz_1e21_V_per_m2": -3.08, "asymmetry": 0.61, "isotope": "17O", "quadrupole_coupling_size_MHz": 1.91, "highest_NQR_line_MHz": 0.538}, "O4": {"Vzz_1e21_V_per_m2": -2.14, "asymmetry": 0.49, "isotope": "17O", "quadrupole_coupling_size_MHz": 1.33, "highest_NQR_line_MHz": 0.381}, "O5": {"Vzz_1e21_V_per_m2": 1.93, "asymmetry": 0.65, "isotope": "17O", "quadrupole_coupling_size_MHz": 1.2, "highest_NQR_line_MHz": 0.335}, "O6": {"Vzz_1e21_V_per_m2": -2.8, "asymmetry": 0.43, "isotope": "17O", "quadrupole_coupling_size_MHz": 1.73, "highest_NQR_line_MHz": 0.503}, "O7": {"Vzz_1e21_V_per_m2": -1.98, "asymmetry": 0.27, "isotope": "17O", "quadrupole_coupling_size_MHz": 1.23, "highest_NQR_line_MHz": 0.363}, "F1": {"Vzz_1e21_V_per_m2": -7.45, "asymmetry": 0.49}, "F2": {"Vzz_1e21_V_per_m2": -8.52, "asymmetry": 0.53}, "F3": {"Vzz_1e21_V_per_m2": -7.58, "asymmetry": 0.45}, "F4": {"Vzz_1e21_V_per_m2": -7.97, "asymmetry": 0.48}, "F5": {"Vzz_1e21_V_per_m2": -7.74, "asymmetry": 0.62}}}, "structure": {"cell": {"a": 5.509, "b": 5.522, "c": 7.25, "alpha": 71.71, "beta": 72.5, "gamma": 72}, "sites": [["V", "1a", 0, 0, 0], ["V", "1a", 0.0015, 0.9331, 0.4779], ["V", "1a", 0.29, 0.35, 0.1663], ["V", "1a", 0.2903, 0.3089, 0.6768], ["V", "1a", 0.6447, 0.6581, 0.8332], ["V", "1a", 0.6515, 0.6458, 0.3212], ["O", "1a", 0.0793, 0.0862, 0.206], ["O", "1a", 0.2831, 0.6707, 0.4994], ["O", "1a", 0.3614, 0.9591, 0.8282], ["O", "1a", 0.5402, 0.5441, 0.1319], ["O", "1a", 0.7514, 0.7545, 0.5264], ["O", "1a", 0.9444, 0.3513, 0.8297], ["O", "1a", 0.9978, 0.6375, 0.1569], ["F", "1a", 0.1975, 0.2091, 0.4675], ["F", "1a", 0.403, 0.4282, 0.8658], ["F", "1a", 0.6045, 0.0263, 0.1562], ["F", "1a", 0.6842, 0.2693, 0.5039], ["F", "1a", 0.8943, 0.8878, 0.7863]], "relaxed_in": "r²SCAN+U (U = 1 eV on V)", "starting_structure": "a calculated one from the Materials Project"}, "ground_state": {"method": "r²SCAN+U", "program": "dft", "energy_above_hull_meV_per_atom": 28, "magnetic_order": "ferromagnetic"}, "notes_on_the_results": {"notes": ["By Löwdin's projections, V1's d orbitals hold 3.24 electrons, and dxy + dx²−y² − (dxz + dyz)/2 − dz² is +0.30, with z along the axis of Vzz; V2's d orbitals hold 3.18 electrons, and dxy + dx²−y² − (dxz + dyz)/2 − dz² is +0.45, with z along the axis of Vzz; V5's d orbitals hold 3.24 electrons, and dxy + dx²−y² − (dxz + dyz)/2 − dz² is +0.12, with z along the axis of Vzz. These counts move charge from anions to cations, so they compare only between sites with like neighbours, and to about 0.03 electron. A positive imbalance makes Vzz more positive, but uneven p orbitals, which aren't counted, often outweigh it.", "Where the asymmetry is near 1, Vzz's sign and axis say little.", "The remaining notes are on the crystal's structure and ground state.", "The electrons with a U may settle in several states, and this is the lowest that a search found in this cell."]}, "run_times": {"this_property": ["r²SCAN+U single point with electric field gradients (18 atoms, 224 k-points, spin-polarised): 74 s on 16 vCPUs (AMD EPYC).", "r²SCAN+U single point (18 atoms, 224 k-points, spin-polarised): 3.5 min on 16 vCPUs (Intel Xeon).", "Together these used 75 vCPU-minutes."]}}